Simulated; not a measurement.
{"formula": "Li4MnIrO6", "space_group": "C2", "property": "effective masses", "method": {"name": "r²SCAN+U without spin–orbit coupling or phonons, as the bare bands' conductivity masses, averaged over each edge's carriers at 300 K", "program": "The DFT code and BoltzTraP2 26.3.1"}, "notes": ["A carrier's mass is the harmonic mean over directions.", "The distance to the next band is the least at one k-point, among the states within 0.1 eV of the edge.", "Spin–orbit coupling on its heavy atoms can change the masses markedly.", "The moments are held in their order, which a real crystal may have lost at 300 K. Another order, even of nearly the same energy, can halve or double a heavy mass.", "These masses can depend strongly on the U, and with the same U two codes differed by a quarter in one of our tests. Real carriers in such a crystal may hop as small polarons, which are left out.", "The remaining notes are on the crystal's structure and ground state.", "The ground state's two gaps alone don't show whether spin–orbit coupling has inverted the bands.", "The magnetic orders were compared without spin–orbit coupling, which is strong on Ir, and can change which is lowest.", "r²SCAN+U can choose the wrong magnetic order, or give one to a crystal that really has none."], "caution": "Some of these results are doubtful; see the notes after them.", "structure": {"cell": {"a": 5.086, "b": 8.679, "c": 5.051, "beta": 110.23}, "sites": [["Li", "2a", 0, 0, 0], ["Li", "2a", 0, 0.3205, 0], ["Li", "2a", 0, 0.6571, 0], ["Li", "2b", 0, 0.1531, 0.5], ["Mn", "2b", 0, 0.8256, 0.5], ["Ir", "2b", 0, 0.4876, 0.5], ["O", "4c", 0.2281, 0.663, 0.7294], ["O", "4c", 0.2371, 0.8317, 0.2735], ["O", "4c", 0.2388, 0.9785, 0.7326]], "relaxed_in": "r²SCAN+U (U = 1.7 eV on Mn)", "starting_structure": "a calculated one from the Open Quantum Materials Database"}, "values": {"electron_mass_mₑ": 6.5, "electron_masses_by_direction_mₑ": {"along b": 3.0, "at 10° from [101]": 13, "at 11° from [10−1]": 20}, "electron_density_of_states_mass_mₑ": 6.3, "effective_density_of_conduction_states_at_300_K_per_cm3": 3.9e+20, "distance_to_the_next_conduction_band_of_its_spin_eV": 0.93, "hole_mass_mₑ": 3.4, "hole_masses_by_direction_mₑ": {"at 3° from [10−1]": 2.4, "at 3° from [101]": 3.5, "along b": 5.7}, "hole_density_of_states_mass_mₑ": 3.1, "effective_density_of_valence_states_at_300_K_per_cm3": 1.4e+20, "distance_to_the_next_valence_band_of_its_spin_eV": 0.19}, "ground_state": {"method": "r²SCAN+U", "program": "dft", "energy_above_hull_meV_per_atom": 21, "magnetic_order": "antiferromagnetic"}, "notes_on_the_results": {"notes": ["The gap of these bands, 0.32 eV, is well under HSE06's, 1.61, but HSE06 can overstate the gaps of such compounds, so either may be the nearer.", "The real crystal may be a metal, without these band edges.", "The magnetic cell is twice as large as the crystal's primitive cell. That folds the bands, so the next band can be the same one, brought from another wavevector.", "The remaining notes are on the crystal's structure and ground state.", "The crystal has moments on Ir, which has no U, and in our tests on such compounds the gap in r²SCAN+U was typically a third of HSE06's."], "on_the_method": {"known_error": "We have no test on magnets or on bands as narrow as its electrons' and holes', whose masses depend strongly on the functional and the U, and whose real carriers often hop as small polarons."}}, "run_times": {"this_property": ["r²SCAN+U single point with band energies, 4 runs (24 atoms, 432 k-points, spin-polarised): from 76 s (bands at 78 k-points) to 3.2 min (bands at 320 k-points) on 16 vCPUs (Intel Xeon), summing to 9.9 min.", "BoltzTraP2, band interpolation and Boltzmann transport (24 atoms, 10 bands, 281 irreducible k-points): 5 s on 4 vCPUs (Intel Xeon).", "Together these used 2.6 vCPU-hours."]}}